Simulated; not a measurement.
{"formula": "RbInW2O8", "space_group": "P-3m1", "property": "point defect", "of": {"defect": "In vacancy"}, "method": {"name": "r²SCAN supercell at one k-point, searched from several starting structures in PBEsol, corrected for its size, and set against HSE06's band edges", "program": "VASP 6.6.1, with our DFT code for the band edges and the permittivity, and pydefect 0.10.1 for the correction"}, "notes": ["Charges from +1 to −3 were calculated, in a supercell of 48 atoms whose images lie 9.6 Å apart. There, at one mean-value k-point, away from Γ, VASP relaxed nine defect structures with PBEsol, and then, with r²SCAN, the best at each charge that the defect held. A relaxation stops, often at its first step in the second functional, once it is predicted to gain under 4 meV more in the first or 8 meV in the second, and that gain is counted. One that runs out of steps may have up to 50 meV left. The size correction (after Kumagai and Oba) uses a static permittivity of 4.4 to 6.3 by axis.", "The band edges are HSE06's, by our DFT code, 6.3 eV apart. Aligned by the mean electrostatic potential, HSE06's valence-band top lies 0.72 eV below r²SCAN's, and its conduction-band bottom 0.42 eV above r²SCAN's, whose gap is 5.17 eV with the supercell's settings. These values leave out spin–orbit coupling, which narrows the ground state's gap by 0.04 eV. Unless it is said below, a deep level stays put while those edges move, so its depth changes by that edge's shift.", "The remaining notes are on the crystal's structure and ground state.", "A real form can lie above another if it is made at high pressure or temperature. DFT can also misrank two forms, as r²SCAN puts rutile above anatase, and hcp Co above bcc.", "In a wide-gap oxide of Ti, V, Nb, Ta, Mo or W, the gap in r²SCAN is typically 0 to 15% below the measured edge of absorption, by our tests."], "caution": "Some of these results are doubtful; see the notes after them.", "structure": {"cell": {"a": 5.875, "c": 7.584}, "sites": [["Rb", "1a", 0, 0, 0], ["In", "1b", 0, 0, 0.5], ["W", "2d", "1/3", "2/3", 0.2564], ["O", "2d", "1/3", "2/3", 0.0274], ["O", "6i", 0.1664, 0.8336, 0.3298]], "relaxed_in": "r²SCAN", "starting_structure": "a calculated one from the Materials Project"}, "values": {"stable_charges": null, "transition_levels": null, "formation_energy_with_fermi_level_at_valence_band_top_eV": null, "formation_energy_with_fermi_level_in_mid_gap_eV": null}, "ground_state": {"method": "r²SCAN", "program": "our DFT code", "energy_above_hull_meV_per_atom": 18, "magnetic_order": "none"}, "notes_on_the_results": {"notes": ["The defect's levels aren't settled, since at a charge of −1 the whole cell rearranged. Started from the same rearrangement, the perfect supercell gains nothing that matters in PBEsol, so the rearrangement is the defect's own, and reaches too far for this cell.", "The study goes on without counting those runs of the defect, so none of the numbers below is settled. That leaves no calculated state at a charge of −1, though one there may be stable. It may lie far lower, so any formation energy below may be far too high, and any charge beyond those that were calculated is a guess. As the Fermi level rises through the gap, the defect's charge goes from 0 to −1, then −2, then −3. (0/−1) isn't settled: at a charge of 0, a further hole may well be held like the one before it, but this method can't show by how much. (−1/−2) isn't settled: at a charge of −1, a state that holds its hole may be missing. (−2/−3) lies 1.64 eV above the valence-band top and 4.67 eV below the conduction-band bottom. It isn't known whether the defect can turn positive. At a charge of −2 the hole has a wide orbital made of the band's own states, so that hole's energy is counted from the valence-band top, and moves with it from r²SCAN to HSE06. But one of the defect's orbitals is on the border between those that move with their band edge and those that don't, which leaves its deepest level (between 1.64 and 2.36 eV from the nearer band edge) and its level (−2/−3) unsettled.", "At a charge of −3, its 6 nearest O (at first 2.13 Å away) move about 0.25 Å outwards. At a charge of −2, with one unpaired electron and 50% of the atoms' spin on four O, its 6 nearest O (at first 2.13 Å away) move about 0.25 Å outwards.", "Formation energy, not settled: 5.00 eV with the Fermi level in mid-gap (12.32 eV or less at the valence-band top and −4.46 eV at the conduction-band bottom), under the conditions of growth that favour the defect most, with a chemical potential, counted from the element at 0 K, of −2.98 eV for In, in equilibrium with O₂ gas at 1000 K and 1 bar and solid In₂O₃ from the Materials Project. Under the conditions that favour it least, it costs 1.54 eV more. Where the energy is below zero, the defect would form until it had moved the Fermi level. These energies put the crystal 18 meV per atom above its competing phases of other formulas, which is within the functional's error, so it is taken as level with them, which narrows the chemical potentials' range or fixes them.", "At a charge of −2 the defect can capture an electron from the conduction-band bottom, which frees 4.67 eV. Its luminescence isn't settled, since its level (−2/−3) turns on whether one of its orbitals moves with a band edge, which is in doubt, so these numbers are only for information. The atoms then move, by 2.6 amu^½ Å in mass-weighted distance, and give 0.50 eV to phonons, so the emission peaks at 4.16 eV. Of that relaxation, 0.37 eV is the correction for the cell's size, mostly for the ions' polarisation beyond it. The motion and its forces are only those within the cell. By the forces that set off that motion, the phonons' mean energy is 74 meV, and so the Huang–Rhys factor is 6.8. That makes the band 0.45 eV wide at half its height in the cold, and 0.48 eV at 300 K. The two states' parabolas cross 8.6 eV up, which is the classical barrier to capture without light. Any error in HSE06's gap passes into these energies.", "At a charge of +1 and −1 at least one starting structure didn't settle, or rearranged the whole cell, and is left out. At a charge of −1 or above, the vacancy's holes can bond the anions around it in many ways. So further starting structures brought those anions together, or moved one towards the empty site. The most promising new structures, if any, were also relaxed in r²SCAN, and count where it finds them clearly lower. A still lower one isn't ruled out. Not every starting structure settled in the search for a distortion that traps a hole at a charge of −3, so a lower state at a charge of −2 may have been missed.", "These further numbers aren't settled. A state at a charge of −1 isn't counted, since the whole cell rearranged. If it is counted, then by r²SCAN's own states, at −1, −2 and −3, (−1/−3) lies 3.11 eV above the valence-band top, and the metastable (−1/−2) lies 1.74 eV below the conduction-band bottom. A carrier in a wide orbital is counted from its band edge there, and moves with it from r²SCAN to HSE06. The energy of so spread a hole depends on the cell. At its one k-point, the perfect crystal's highest filled level lies 0.01 eV below the valence-band top.", "The remaining notes are on the crystal's structure and ground state.", "Another structure of this formula, one built by analogy with a form of RbGdW₂O₈, in space group C2/c, lies 17 meV per atom below the crystal."], "on_the_method": {"known_error": "This sort of defect wasn't checked systematically, but donors' levels deeper than 0.1 eV were 0.4 eV from measured ones on average, and anion vacancies' 0.6 eV; formation energies were 0.5 eV off for Schottky and Frenkel pairs, nearly all in halides, and a like calculation of neutral oxygen vacancies was 0.8 eV off."}}, "run_times": {"this_property": ["Our DFT code, r²SCAN single point (12 atoms, 48 k-points): 6 s on 4 vCPUs (Intel Xeon).", "Our DFT code, HSE06 single point with band energies (12 atoms, 36 k-points, bands at 2 k-points): 36 s on 16 vCPUs (Intel Xeon).", "Our DFT code, r²SCAN single point with band energies (12 atoms, 100 k-points, bands at 4 k-points): 6 s on 4 vCPUs (Intel Xeon).", "Our DFT code, r²SCAN DFPT Γ-point phonons, permittivity and Born charges with their ground state (12 atoms, 48 k-points, further k-points of its own for the field's response): 27 s on 16 vCPUs (Intel Xeon).", "pydefect, finite-size charge corrections, 21 runs: 2 to 5 s each on 4 vCPUs, summing to 63 s.", "Its runs, timed or not, include those on the perfect crystal, and any on an element, but not those behind its hull of competing phases."]}}